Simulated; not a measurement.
{"formula": "Na2AlCrO4", "space_group": "P2/m", "property": "electric field gradients and quadrupole couplings", "method": {"name": "r²SCAN+U (U = 1 eV on Cr)", "program": "dft", "known_error": "In our tests on 74 crystals, none a known magnet or with a U, 83 quadrupole couplings lay typically 10% from the measured ones, but small ones can be far off, and in four salts with nearly degenerate d orbitals Fe's Mössbauer splittings were mostly 1.6 to 3 times too large."}, "notes": ["The gradients are for atoms at rest. Vzz is the tensor's principal value of largest size. A coupling is the size of eQVzz/h, for the isotope's tabulated quadrupole moment Q (Stone, IAEA, INDC(NDS)-0833, 2021). A site's number counts its element's sites in the structure's order.", "The gradients are those of the magnetic state, whose order, uneven filling of the orbitals or slight distortion can give a site a gradient or an asymmetry that the structure's symmetry forbids. Where it makes a site's atoms differ, the largest is given. An NQR line leaves out the hyperfine field of that order, which would split it.", "The remaining notes are on the crystal's structure and ground state.", "In our tests on oxides, the gap in r²SCAN with a U missed measured ones by 0.5 eV on average, and was about as often too wide as too narrow.", "r²SCAN+U can choose the wrong magnetic order, or give one to a crystal that really has none."], "caution": "Some of these results are doubtful; see the notes after them.", "values": {"sites": {"Na1": {"Vzz_1e21_V_per_m2": -1.66, "asymmetry": 0.06, "isotope": "23Na", "quadrupole_coupling_size_MHz": 4.19, "highest_NQR_line_MHz": 2.09}, "Na2": {"Vzz_1e21_V_per_m2": -1.42, "asymmetry": 0.07, "isotope": "23Na", "quadrupole_coupling_size_MHz": 3.57, "highest_NQR_line_MHz": 1.79}, "Al": {"Vzz_1e21_V_per_m2": 0.79, "asymmetry": 0.06, "Vzz_axis": "at 72° to its shortest bond (to O)", "isotope": "27Al", "quadrupole_coupling_size_MHz": 2.79, "highest_NQR_line_MHz": 0.837}, "Cr": {"Vzz_1e21_V_per_m2": 1.14, "asymmetry": 0.82, "isotope": "53Cr", "quadrupole_coupling_size_MHz": 4.12, "highest_NQR_line_MHz": 2.28}, "O1": {"Vzz_1e21_V_per_m2": -2.07, "asymmetry": 0.44, "isotope": "17O", "quadrupole_coupling_size_MHz": 1.28, "highest_NQR_line_MHz": 0.371}, "O2": {"Vzz_1e21_V_per_m2": -1.78, "asymmetry": 0.03, "isotope": "17O", "quadrupole_coupling_size_MHz": 1.1, "highest_NQR_line_MHz": 0.33}}}, "structure": {"cell": {"a": 5.085, "b": 2.914, "c": 5.545, "beta": 107.58}, "sites": [["Na", "1a", 0, 0, 0], ["Na", "1e", 0.5, 0.5, 0], ["Al", "1f", 0, 0.5, 0.5], ["Cr", "1g", 0.5, 0, 0.5], ["O", "2m", 0.2219, 0, 0.6923], ["O", "2n", 0.2569, 0.5, 0.3047]], "relaxed_in": "r²SCAN+U (U = 1 eV on Cr)", "starting_structure": "a calculated one from the Alexandria database"}, "ground_state": {"method": "r²SCAN+U", "program": "dft", "energy_above_hull_meV_per_atom": 18, "magnetic_order": "antiferromagnetic"}, "notes_on_the_results": {"notes": ["By Löwdin's projections, Al's p orbital along the axis of Vzz holds 0.46 electrons, and the two across it 0.45 each on average. These counts move charge from anions to cations, so they compare only between sites with like neighbours, and to about 0.03 electron. In our tests an imbalance of under 0.2 electron followed the gradient poorly.", "Where the asymmetry is near 1, Vzz's sign and axis say little."]}, "run_times": {"this_property": ["r²SCAN+U single point with electric field gradients (16 atoms, 240 k-points, spin-polarised): 22 s on 16 vCPUs (Intel Xeon).", "r²SCAN+U single point (16 atoms, 240 k-points, spin-polarised): 16 s on 16 vCPUs (Intel Xeon).", "Together these used 10 vCPU-minutes."]}}